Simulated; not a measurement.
{"formula": "NdMnSbO", "space_group": "P4/nmm", "property": "magnetic ground state among collinear orders", "method": {"name": "r²SCAN", "program": "our DFT code", "known_error": "On insulators without a U in our tests, it told rightly whether a magnet has a net moment or is an antiferromagnet in 124 of 135, missed measured ordered moments by 0.4 μB on average, and gave an order to 9 of 22 that really have none. Its competing phases and elements may have used one too. Put on one zero, their energies agreed within 0.13 meV per atom in nine of ten, but about one magnetic run in fifty ended in another state."}, "notes": ["The moments are spins alone, and a site's is that within a sphere whose radius is about 0.4 of its atom's shortest bond.", "The values with spin–orbit coupling rest on a further run, with no atom moved and the spins started along c. All the others leave it out. That run, and the one without it on the same k-points, are VASP's in r²SCAN, since our DFT code can't add it with our PAW files that hold 4f electrons in the core. VASP's hold them there too.", "Nd is calculated as trivalent, with its 4f electrons held in the core, so their moment and levels are left out. Its PAW file is pslibrary's, regenerated with an added f projector that was set by agreement with VASP.", "The ground state's values with spin–orbit coupling are our DFT code's without it, plus the changes that VASP finds in r²SCAN, since our DFT code can't add it with our PAW files that hold 4f electrons in the core."], "caution": "Some of these results are doubtful; see the notes after them.", "values": {"magnetic_order_without_4f_moments": "antiferromagnetic", "kind_of_order_is_decided_in_this_method": true, "net_moment_without_4f_moments_μB_per_formula_unit": 0.0, "site_moments_without_4f_moments_μB": {"Mn": [4.04, -4.04]}, "with_spin_orbit": {"sizes_of_spin_moments_without_4f_moments_μB": {"Mn": 4.04}}, "without_it_on_the_same_k_points": {"sizes_of_spin_moments_without_4f_moments_μB": {"Mn": 4.04}}, "list_of_orders": [{"order": "the ground state's order (spins opposed in all of the Mn–Mn pairs at 2.97 Å, none at 4.20 Å and none at 9.62 Å)", "energy_meV_per_magnetic_atom": -341}, {"order": "spins opposed in all of the Mn–Mn pairs at 2.97 Å, none at 4.20 Å and all at 9.62 Å", "energy_meV_per_magnetic_atom": -341}, {"order": "spins opposed in half of the Mn–Mn pairs at 2.97 Å, all at 4.20 Å and all at 9.62 Å", "energy_meV_per_magnetic_atom": -270}, {"order": "spins opposed in half of the Mn–Mn pairs at 2.97 Å, all at 4.20 Å and none at 9.62 Å", "energy_meV_per_magnetic_atom": -270}, {"order": "parallel spins", "energy_meV_per_magnetic_atom": 0}]}, "structure": {"origin_choice": 2, "cell": {"a": 4.184, "c": 9.563}, "sites": [["Nd", "2c", 0.25, 0.25, 0.3837], ["Mn", "2a", 0.75, 0.25, 0], ["Sb", "2c", 0.25, 0.25, 0.8185], ["O", "2b", 0.75, 0.25, 0.5]], "relaxed_in": "r²SCAN", "starting_structure": "a calculated one from the Materials Project"}, "ground_state": {"method": "r²SCAN", "program": "our DFT code", "energy_above_hull_meV_per_atom": 0}, "notes_on_the_results": {"notes": ["By their coarse meshes of k-points, the list's energies can be several meV off.", "Spins are opposed in all of the Mn–Mn pairs at 2.96 Å and in none at 4.18 Å. The spins form alternating (100) layers, 2.1 Å apart.", "This is the lowest state found from nine collinear starts. The list's distances and energies, per Mn, are from rougher runs with fewer k-points, on the structure relaxed from parallel spins. With the two compared states relaxed and with the full k-points, this state lies 347 meV per Mn below parallel spins. The list leaves out further states, from −214 up. In the list, the state at 0 is a metal.", "Without a U, the gap in r²SCAN of a compound with moments on an open d shell can be several times too narrow."]}}